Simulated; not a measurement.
{"formula": "Sr2MnZrO6", "space_group": "Fm-3m", "property": "band gap and magnetic moments under pressure", "method": {"name": "r²SCAN+U (U = 1.7 eV on Mn), from cells of slightly less and more volume with the shape and atoms relaxed, at 0 K", "program": "dft", "known_error": "In our tests of r²SCAN on nine mostly stiff crystals without moments, the gap's dE/d ln V was on average 1.0 eV from the measured one and its dE/dP 7 meV per GPa, though a soft crystal's error per GPa can be many times that, and those tests say nothing of a magnet's slopes."}, "notes": ["The remaining notes are on the crystal's structure and ground state.", "In our tests on oxides, the gap in r²SCAN with a U missed measured ones by 0.5 eV on average, and was about as often too wide as too narrow.", "r²SCAN+U can choose the wrong magnetic order, or give one to a crystal that really has none."], "caution": "The crystal's structure or ground state is in some doubt; see the notes after the results.", "values": {"gap_slope_with_pressure_meV_per_GPa": 44.1, "gap_slope_with_log_volume_eV": -7.9, "least_direct_gap_slope_with_log_volume_eV": -7.9, "log_moment_slope_with_log_volume": 0.46, "hydrostatic_bulk_modulus_GPa": 179}, "structure": {"cell": {"a": 7.919}, "sites": [["Sr", "8c", 0.25, 0.25, 0.25], ["Mn", "4a", 0, 0, 0], ["Zr", "4b", 0.5, 0.5, 0.5], ["O", "24e", 0.2393, 0, 0]], "relaxed_in": "r²SCAN+U (U = 1.7 eV on Mn)", "starting_structure": "a calculated one from the Materials Project"}, "ground_state": {"method": "r²SCAN+U", "program": "dft", "energy_above_hull_meV_per_atom": 0, "band_gap_eV": 2.26, "magnetic_order": "antiferromagnetic"}, "notes_on_the_results": {"notes": ["With 2% less and more volume (steps of 0.02 in ln V), and the shape and atoms relaxed, in the same magnetic order, the pressure changes by +3.74 and −3.42 GPa, which is a bulk modulus of 179 GPa.", "The r²SCAN+U gap changes by +159 meV when squeezed and by −157 meV when stretched, so dE/d ln V is −7.90 eV and dE/dP is 44.1 meV per GPa.", "The gap stays direct, so the least direct gap has nearly the same slope.", "The integral of the spin density's size, which is 0.34 μB per atom, changes by −0.88% when squeezed and by +0.97% when stretched, so d ln m/d ln V is 0.46.", "The remaining notes are on the crystal's structure and ground state.", "In rougher runs, whose k-points may differ, another magnetic order has nearly the lowest one's energy, and a gap in r²SCAN+U that is about 0.5 eV wider."]}, "run_times": {"this_property": ["r²SCAN+U relaxation in a fixed cell, 5 runs (20 atoms, 150 k-points, spin-polarised): from 15 s (1 step) to 55 s (3 steps) on 16 vCPUs, summing to 3.0 min.", "r²SCAN+U single point with band energies, 3 runs (20 atoms, 150 k-points, spin-polarised): from 12 s (bands at 26 k-points) to 31 s (bands at 27 k-points) on 16 vCPUs, summing to 55 s.", "Together these used 63 vCPU-minutes."]}}